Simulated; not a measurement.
{"step": "SiOC(CH3)(CHC(CH3)(O))* → acac* + Si*", "abbreviations": {"acac": "acetylacetonate, C5H7O2"}, "face": "NiSi(111)", "about": "Part of a network of reactions for the thermal atomic layer deposition of NiSi on itself. The slab was cut from the crystal at rev-vdW-DF2's lattice (a = 5.156, b = 3.364, c = 5.600 Å), and is 8.2 Å thick, with its lowest 57% of atoms held and Ni and Si outermost. In rev-vdW-DF2 it had the lowest surface energy, by only 1 to 3%, of 39 endings of 9 low-index faces that aren't polar, each in its smallest cell, at chemical potentials midway between those of the film's equilibria with its two neighbouring solids. In rev-vdW-DF2's tests of this slab with Cl, CO and an adatom, a finer k-mesh than the energies' moved an energy of adsorption by up to 0.01 eV (0.8%), a wider cell (where the site was the same) by 0.009 eV (0.7%), and more held layers by 0.03 eV (2.3%), where the percentages are of those energies' mean size.", "method": "Plane-wave PAW DFT in our DFT code. rev-vdW-DF2 made the structures and vibrations, from starts that learned potentials proposed, and r²SCAN+rVV10, optB88-vdW and RPBE are single points on those structures. optB88-vdW is close kin to rev-vdW-DF2, so their agreement shows little, and RPBE has no dispersion, so it binds large fragments too weakly. A star marks what is adsorbed. Each fragment is alone in its cell on a clean face, where a film that grows is crowded and rough. Energies are electronic, with no zero-point energy unless they say so. The slab is Ni42Si48, with its lowest 51 atoms held, in a cell of 1.16 nm² by 25 Å, with a dipole correction. Its k-mesh is 2×2 shifted for structures and 3×3 shifted for energies, which are extrapolated from a Gaussian smearing of 0.2 eV. Each energy had a search for lower electronic states. rev-vdW-DF2's also tested for a magnet, and the other methods have spin only where it found one. Wavenumbers are with the slab held still, so by the reduced mass the stretch of a bond to one of its atoms is too low, by up to about half where that atom is much the lighter. Reactants and products are each at their lowest found, and apart, from runs that aren't among those timed here. Atoms count as bonded within 1.22 times the sum of their covalent radii plus 0.1 Å, and hollows of different stacking aren't told apart.", "search": "The learned potential PET-MAD began 18 scans and 40 guesses with the bonds half made, and refined the lowest, which it also tried at 24 other places. Another learned potential climbed from 32 copies of the lowest tops. DFT tried 1 of the lowest paths, and a lower one may exist. Moves between sites and conformers are taken to be faster than the step. One calculator jumped between all these structures, which is the likely cause of any warning on its trajectory's energy.", "known_errors": ["Against 15 barriers of small molecules on Ru, Rh, Ir and NiAl, derived from measurements (three are those of functionals that match molecular beams, one of them RPBE), the mean absolute error was 0.41 eV (46% of the mean size) in rev-vdW-DF2, 0.50 (55%) in r²SCAN+rVV10, 0.35 (39%) in optB88-vdW and 0.16 (18%) in RPBE. On average rev-vdW-DF2 put the 7 from the gas 0.56 eV (77%) too low, the 5 splittings on the surface 0.29 eV (31%) too low and the 3 recombinations 0.28 eV (22%) too high. In rev-vdW-DF2, 29 differences between them of over 0.2 eV (0.87 on average) were 58% off, and 86% had the right sign. So rev-vdW-DF2 missed our pass mark (0.2 eV and 25%, with differences under 50% off and 85% right in sign). RPBE met it. Trends between faces are barely tested. No measured case had a halogen, a precursor or a large ligand, or was on Mo or a silicide.", "A random 162 steps were searched again on PET-MAD alone, about three times as hard and from another seed. In rev-vdW-DF2 its top was over 0.1 eV lower (about 14% of a typical barrier) in 24, and that much higher in 11. Only 10 of the lower ones were converged saddles that lead to the products, and those were at most 0.5 eV lower.", "As a test of the program alone, VASP made r²SCAN+rVV10 single points on the same structures for 1099 steps of smaller fragments without spin. Its barriers differed from our DFT code's by a mean 0.004 eV (0.6% of their mean size), and by at most 0.03."], "outcome": "The top is a saddle that was converged on DFT's forces, with a negative curvature along its mode. DFT relaxations from its two sides gave the structures before and after it. Those could stop at 0.05 eV/Å, so either may be a shelf and no true minimum.", "top_above_the_reactants_eV": {"rev-vdW-DF2": 0.45, "r²SCAN+rVV10": 0.42, "optB88-vdW": 0.59, "RPBE": 0.72, "range": "0.30 eV, 55% of their mean size (0.17 eV without RPBE)"}, "reaction_energy_eV": {"rev-vdW-DF2": -0.62, "r²SCAN+rVV10": -0.75, "optB88-vdW": -0.49, "RPBE": -0.32, "range": "0.43 eV, 79% of their mean size (0.26 eV without RPBE)", "signs": "agree"}, "rates": {"about": "By transition-state theory, at kT/h over the highest in free energy of the top and the two sides, with no tunnelling, diffusion or count of equivalent paths. Where two fragments meet, a constant is per site, and is to be multiplied by both coverages. The adsorbate's atoms vibrate harmonically on a rigid slab, with imaginary modes and those under 50 cm⁻¹ raised to that, which understates the entropy of what is loosely bound.", "°C": [200, 300, 400], "forward": {"rev-vdW-DF2_zero_point_change_to_the_top_eV": -0.04, "rev-vdW-DF2_prefactor_over_the_top_at_300_°C_per_s": "3.3e+12", "log10_rate_constant_per_s": {"rev-vdW-DF2": [8.2, 8.9, 9.5], "r²SCAN+rVV10": [8.5, 9.2, 9.7], "optB88-vdW": [6.6, 7.7, 8.4], "RPBE": [5.3, 6.6, 7.5], "range": [3.2, 2.6, 2.2], "range_without_RPBE": [1.9, 1.5, 1.3]}}, "backward": {"rev-vdW-DF2_zero_point_change_to_the_top_eV": -0.03, "rev-vdW-DF2_prefactor_over_the_top_at_300_°C_per_s": "6.1e+12", "log10_rate_constant_per_s": {"rev-vdW-DF2": [1.7, 3.7, 5.0], "r²SCAN+rVV10": [0.6, 2.8, 4.3], "optB88-vdW": [1.6, 3.6, 5.0], "RPBE": [2.1, 4.0, 5.3], "range": [1.5, 1.2, 1.0], "range_without_RPBE": [1.1, 0.9, 0.7]}}}, "in_rev-vdW-DF2": {"apart": {"SiOC(CH3)(CHC(CH3)(O))*": "C to 1 Si; O to 1 Si; Si to 1 Ni and 3 Si", "acac*": "O to 1 Si (×2); C to 1 Si", "Si*": "Si to 2 Ni and 3 Si"}, "along_the_path": {"before": {"eV_against_the_top_on_the_structures_mesh": -0.22, "parting_O14–Si15_Å": 1.71, "bonded": "C to 1 Si; O to 1 Si; Si to 2 Ni and 3 Si"}, "top": {"eV_against_the_top_on_the_structures_mesh": 0.0, "parting_O14–Si15_Å": 2.25, "bonded": "C to 1 Si (×2); O to 1 Si; Si to 2 Ni and 3 Si"}, "after": {"eV_against_the_top_on_the_structures_mesh": -0.07, "parting_O14–Si15_Å": 2.99, "bonded": "C to 1 Si (×2); O to 1 Si; Si to 3 Ni and 3 Si"}}, "at_the_top": {"bonds_to_the_slab_Å": {"C5–Si(s)": [2.01], "O6–Si(s)": [1.67], "C7–Si(s)": [2.04], "Si15–Si(s)": [2.37, 2.4, 2.46], "Si15–Ni(s)": [2.46, 2.52]}, "own_bonds_Å": {"C1–C5": 1.52, "C5–O6": 1.46, "C5–C7": 1.53, "C7–C9": 1.48, "C9–C10": 1.5, "C9–O14": 1.26, "O14–Si15": 2.25}, "bader_charge_e": -1.74, "bader_charges_e": {"C1": 0.03, "C5": -0.08, "O6": -1.3, "C7": -0.49, "C9": 0.85, "C10": -0.01, "O14": -1.19, "Si15": 0.27}, "work_function_eV": {"clean": 4.92, "with_it": 4.35}, "d_band_centre_of_the_bonded_atoms_when_clean_eV": -2.1, "largest_move_of_a_slab_atom_Å": 0.86, "wavenumbers_cm-1": "63i 106 121 148 155 159 164 211 223 241 263 294 311 367 394 464 493 572 621 669 816 862 908 942 959 997 1038 1077 1131 1150 1284 1333 1346 1394 1418 1427 1429 1491 2925 2927 2930 2994 2995 3039 3039", "structure_Å": "C1 0.00 0.00 2.66; H2 1.07 -0.18 2.49; H3 -0.51 -0.97 2.75; H4 -0.11 0.56 3.60; C5 -0.56 0.81 1.50; O6 0.23 2.03 1.42; C7 -2.01 1.27 1.65; H8 -2.05 2.19 2.26; C9 -2.98 0.28 2.15; C10 -4.16 0.78 2.93; H11 -5.00 0.07 2.86; H12 -4.48 1.78 2.60; H13 -3.86 0.86 3.99; O14 -2.80 -0.95 2.01; Si15 -3.10 -2.68 0.59; Si(s) -0.36 -0.10 -0.28; Si(s) 0.69 2.55 -0.11; Si(s) -2.62 1.96 -0.18; Ni(s) -1.81 -1.83 -1.33; Si(s) -3.89 -0.87 -0.78; Si(s) -4.23 -4.70 -0.23; Ni(s) -5.50 -2.69 -0.19; Si(s) -0.97 -3.59 0.10"}}, "doubts": ["Some of these results are doubtful; see the notes after them."], "notes_on_the_results": {"doubts": ["SiOC(CH3)(CHC(CH3)(O))* moves an atom of the slab by 0.92 Å, so it doesn't simply lie on the face as that was cut.", "The top moves an atom of the slab by 0.86 Å, so it doesn't simply lie on the face as that was cut."]}, "run_times": ["a search for a fragment's poses with the learned potential PET-MAD (105 atoms): 1,551 s on 16 vCPUs (Intel Xeon).", "a search for a step's saddles with the learned potential PET-MAD (105 atoms): 1,205 s on 16 vCPUs (AMD EPYC).", "rev-vdW-DF2 search for a saddle and its ends in our DFT code, with the learned potential PET-MAD choosing the steps (105 atoms): 429 s on 16 vCPUs (AMD EPYC).", "rev-vdW-DF2 relaxation of a slab in our DFT code (90 atoms): 40 s on 16 vCPUs (AMD EPYC).", "rev-vdW-DF2 single point on a slab in our DFT code, with a search for lower electronic states, 3 runs (90 to 105 atoms): 27 to 255 s each on 16 vCPUs (AMD EPYC).", "r²SCAN+rVV10 single point on a slab in our DFT code, with a search for lower electronic states, 2 runs (90 to 105 atoms): 126 to 344 s each on 16 vCPUs (AMD EPYC).", "optB88-vdW single point on a slab in our DFT code, with a search for lower electronic states, 2 runs (90 to 105 atoms): 44 to 71 s each on 16 vCPUs (AMD EPYC).", "RPBE single point on a slab in our DFT code, with a search for lower electronic states, 2 runs (90 to 105 atoms): 29 to 94 s each on 16 vCPUs (AMD EPYC, Intel Xeon).", "searches for saddles and their ends with a learned potential, and not DFT (105 atoms): 39 s on one shared H100.", "rev-vdW-DF2 force constants of an adsorbate by finite differences in our DFT code, 3 runs (105 atoms): 390 to 417 s each on 16 vCPUs (AMD EPYC)."]}